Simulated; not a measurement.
{"formula": "Na2InAsTe4", "space_group": "P2/m", "property": "relaxed structure and formation energy", "method": {"name": "r²SCAN+rVV10", "program": "dft"}, "notes": ["A learned potential took the relaxation's first steps, and DFT finished it. No distortion of lower symmetry was looked for, except any that an order of spins or orbitals brings, so the crystal may be unstable against one.", "The values with spin–orbit coupling rest on a further run, with no atom moved. All the others leave it out.", "The hull is built from a list of measured and predicted phases of these elements, in the same method. Most of those were relaxed by a learned potential and then loosely by DFT, which in a few left the potential's cell as it was.", "A label such as Na1 counts that element's sites, in the structure's order.", "The formation energy is relative to bcc Na, fcc In, grey As and trigonal Te.", "Our list of phases has no other structure of this formula, so none was compared.", "With spin–orbit coupling a gap in r²SCAN+rVV10 is usually too narrow, so it needn't be nearer the real one than the gap without."], "caution": "Some of these results are doubtful; see the notes after them.", "values": {"formation_energy_eV_per_atom": -0.552, "energy_above_hull_meV_per_atom": 44, "cohesive_energy_eV_per_atom": 2.8, "band_gap_eV": 0.29, "gap_is_direct": false, "least_direct_gap_eV": 0.6, "density_g_per_cm3": 5.36, "volume_Å3_per_atom": 28.89, "magnetic_order": "none", "formation_energy_with_spin_orbit_eV_per_atom": -0.547, "band_gap_with_spin_orbit_eV": 0.17, "least_direct_gap_with_spin_orbit_eV": 0.48, "dimensions_of_bonding": 3, "is_polar": false, "nearest_neighbours_Å": {"As–Te": 2.92, "In–Te": 2.97, "Na–Te": 3.18}, "neighbours": {"Na1": "6 Te (2 at 3.23 and 4 at 3.24 Å) [NaTe₆ octahedron, angles 82 to 98°]", "Na2": "6 Te (2 at 3.18 and 4 at 3.19 Å) [NaTe₆ octahedron, angles 81 to 99°]", "In": "6 Te at 2.97 Å [InTe₆ octahedron]", "As": "6 Te at 2.92 Å", "Te1": "1 As at 2.92 Å, 2 In at 2.97 Å and 3 Na (2 at 3.19 and 1 at 3.23 Å)", "Te2": "2 As at 2.92 Å, 1 In at 2.97 Å and 3 Na (1 at 3.18 and 2 at 3.24 Å)"}, "lowest_mixture_of_other_formulas": [{"formula": "NaInTe2", "space_group": "I4/mcm", "share_of_atoms": 0.357, "formation_energy_eV_per_atom": -0.729, "structure_is_from": "the Materials Project"}, {"formula": "NaTe3", "space_group": "P-3c1", "share_of_atoms": 0.286, "formation_energy_eV_per_atom": -0.471, "structure_is_from": "the Materials Project"}, {"formula": "Na5In2Te6", "space_group": "Cmc2_1", "share_of_atoms": 0.232, "formation_energy_eV_per_atom": -0.862, "structure_is_from": "the Materials Project"}, {"formula": "As", "share_of_atoms": 0.125}], "energy_above_that_mixture_meV_per_atom": 44}, "structure": {"cell": {"a": 7.261, "b": 4.236, "c": 7.904, "beta": 108.09}, "sites": [["Na", "1a", 0, 0, 0], ["Na", "1e", 0.5, 0.5, 0], ["In", "1f", 0, 0.5, 0.5], ["As", "1g", 0.5, 0, 0.5], ["Te", "2m", 0.2458, 0, 0.7224], ["Te", "2n", 0.2666, 0.5, 0.2807]], "relaxed_in": "r²SCAN+rVV10", "before_relaxation": {"source": "a calculated one from the Alexandria database", "space_group": "P2/m", "cell": {"a": 7.352, "b": 4.282, "c": 8.034, "beta": 107.93}, "sites": [["Na", "1a", 0, 0, 0], ["Na", "1e", 0.5, 0.5, 0], ["In", "1f", 0, 0.5, 0.5], ["As", "1g", 0.5, 0, 0.5], ["Te", "2m", 0.2457, 0, 0.7198], ["Te", "2n", 0.2691, 0.5, 0.2831]]}}, "notes_on_the_results": {"notes": ["With a gap as narrow as this crystal's, r²SCAN+rVV10 can put the wrong valley lowest, as it does in Ge.", "No moments survive from a start with parallel spins.", "The band gap is indirect, from a point near k = (0.14, 0.14, −0.48) to the zone-boundary point k = (0.5, 0.5, −0.5). The least direct gap lies at the zone-boundary point k = (0.5, 0.5, −0.5). Here k is in the reciprocal axes of the conventional cell.", "In r²SCAN+rVV10, a gap as narrow as this crystal's is often half the real one, or less."], "on_the_method": {"known_error": "On compounds with a large volume per atom in our tests, it missed measured formation enthalpies by 0.06 eV per atom and volumes by 1.7% on average. Its competing phases and elements may have used any of our builds. Put on one zero, their energies agreed within 0.13 meV per atom in nine of ten, but about one magnetic run in fifty ended in another state."}}, "run_times": {"relaxation_and_ground_state": ["The learned potential PET-MAD, first guess at the structure, which DFT may not use (8 atoms): 15 s on 4 vCPUs (AMD EPYC).", "r²SCAN+rVV10 single point, 3 runs (8 atoms): from 10 s (54 k-points) to 29 s (48 k-points, spin-polarised) on 4 vCPUs (Intel Xeon), summing to 64 s.", "r²SCAN+rVV10 relaxation (8 atoms, 80 k-points, 5 steps): 9 s on 16 vCPUs (Intel Xeon).", "r²SCAN+rVV10 single point with band energies, 2 runs (8 atoms, 100 k-points): 11 s (bands at 55 k-points) and 12 s (bands at 170 k-points) on 16 vCPUs (Intel Xeon).", "r²SCAN+rVV10 single point with band energies (8 atoms, 100 k-points, bands at 24 k-points): 23 s on 4 vCPUs (Intel Xeon).", "r²SCAN+rVV10+SOC single point with band energies, 2 runs (8 atoms, 54 k-points): 7 s (with a search for the band edges over many further k-points) and 15 s (bands at 14 k-points) on 16 vCPUs (Intel Xeon).", "Together these used 21 vCPU-minutes."]}}